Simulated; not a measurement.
{"formula": "Hf7ZrO16", "space_group": "P-1", "property": "electric field gradients and quadrupole couplings", "method": {"name": "r²SCAN", "program": "dft", "known_error": "In our tests on 74 crystals, 83 quadrupole couplings of various elements lay typically 10% from the measured ones, and within 25% four times in five, though small ones can be far off."}, "notes": ["The gradients are for atoms at rest. Vzz is the tensor's principal value of largest size. A coupling is the size of eQVzz/h, for the isotope's tabulated quadrupole moment Q (Stone, IAEA, INDC(NDS)-0833, 2021). A site's number counts its element's sites in the structure's order.", "Spin–orbit coupling is left out, which can move the gradients at and beside Hf. In our tests it moved some heavy elements' by next to nothing, and Bi's in Bi₂Se₃ by over half.", "The remaining notes are on the crystal's structure and ground state.", "The gap in r²SCAN is typically 20 to 30% too narrow, by our tests."], "caution": "Some of these results are doubtful; see the notes after them.", "structure": {"cell": {"a": 8.501, "b": 8.502, "c": 9.49, "alpha": 110.88, "beta": 108.04, "gamma": 104.81}, "sites": [["Hf", "2i", 0.1248, 0.1172, 0.284], ["Hf", "2i", 0.1249, 0.6171, 0.784], ["Hf", "2i", 0.1667, 0.4087, 0.0337], ["Hf", "2i", 0.166, 0.9085, 0.5341], ["Hf", "2i", 0.3331, 0.091, 0.9659], ["Hf", "2i", 0.3327, 0.59, 0.4655], ["Hf", "2i", 0.375, 0.3833, 0.7161], ["Zr", "2i", 0.3758, 0.8832, 0.2169], ["O", "2i", 0.0886, 0.1317, 0.887], ["O", "2i", 0.0887, 0.6315, 0.387], ["O", "2i", 0.1094, 0.6458, 0.0139], ["O", "2i", 0.1103, 0.1475, 0.5154], ["O", "2i", 0.1317, 0.345, 0.2349], ["O", "2i", 0.1318, 0.8452, 0.7348], ["O", "2i", 0.2442, 0.9525, 0.3635], ["O", "2i", 0.2447, 0.4518, 0.8629], ["O", "2i", 0.2551, 0.0494, 0.1371], ["O", "2i", 0.2552, 0.5479, 0.637], ["O", "2i", 0.3667, 0.1546, 0.7648], ["O", "2i", 0.3678, 0.6529, 0.2649], ["O", "2i", 0.3896, 0.3528, 0.4847], ["O", "2i", 0.3895, 0.8528, 0.9837], ["O", "2i", 0.4098, 0.8668, 0.612], ["O", "2i", 0.4113, 0.368, 0.1122]], "relaxed_in": "r²SCAN", "starting_structure": "an ordered model of a disordered alloy, made by putting other elements into a structure from the Materials Project or the Crystallography Open Database and relaxing it with the learned potential PET-OMat"}, "values": {"sites": {"Hf1": {"Vzz_1e21_V_per_m2": 12.6, "asymmetry": 0.12, "isotope": "177Hf", "quadrupole_coupling_size_MHz": 1028, "highest_NQR_line_MHz": 220}, "Hf2": {"Vzz_1e21_V_per_m2": 12.5, "asymmetry": 0.14, "isotope": "177Hf", "quadrupole_coupling_size_MHz": 1017, "highest_NQR_line_MHz": 218}, "Hf3": {"Vzz_1e21_V_per_m2": 12.7, "asymmetry": 0.14, "isotope": "177Hf", "quadrupole_coupling_size_MHz": 1037, "highest_NQR_line_MHz": 222}, "Hf4": {"Vzz_1e21_V_per_m2": 12.6, "asymmetry": 0.22, "isotope": "177Hf", "quadrupole_coupling_size_MHz": 1025, "highest_NQR_line_MHz": 219}, "Hf5": {"Vzz_1e21_V_per_m2": 12.4, "asymmetry": 0.08, "isotope": "177Hf", "quadrupole_coupling_size_MHz": 1011, "highest_NQR_line_MHz": 217}, "Hf6": {"Vzz_1e21_V_per_m2": 12.2, "asymmetry": 0.08, "isotope": "177Hf", "quadrupole_coupling_size_MHz": 997, "highest_NQR_line_MHz": 213}, "Hf7": {"Vzz_1e21_V_per_m2": 12.6, "asymmetry": 0.07, "isotope": "177Hf", "quadrupole_coupling_size_MHz": 1025, "highest_NQR_line_MHz": 219}, "Zr": {"Vzz_1e21_V_per_m2": 5.54, "asymmetry": 0.06, "isotope": "91Zr", "quadrupole_coupling_size_MHz": 23.6, "highest_NQR_line_MHz": 7.06}, "O1": {"Vzz_1e21_V_per_m2": 1.24, "asymmetry": 0.94, "Vzz_axis": "towards a neighbouring Hf", "isotope": "17O", "quadrupole_coupling_size_MHz": 0.766, "highest_NQR_line_MHz": 0.205}, "O2": {"Vzz_1e21_V_per_m2": 1.17, "asymmetry": 0.99, "isotope": "17O", "quadrupole_coupling_size_MHz": 0.723, "highest_NQR_line_MHz": 0.192}, "O3": {"Vzz_1e21_V_per_m2": 1.0, "asymmetry": 0.86, "Vzz_axis": "at 67° to its shortest bond (to Hf)", "isotope": "17O", "quadrupole_coupling_size_MHz": 0.621, "highest_NQR_line_MHz": 0.168}, "O4": {"Vzz_1e21_V_per_m2": 1.15, "asymmetry": 0.79, "Vzz_axis": "at 62° to its shortest bond (to Hf)", "isotope": "17O", "quadrupole_coupling_size_MHz": 0.711, "highest_NQR_line_MHz": 0.195}, "O5": {"Vzz_1e21_V_per_m2": 1.16, "asymmetry": 0.8, "Vzz_axis": "at 63° to its shortest bond (to Hf)", "isotope": "17O", "quadrupole_coupling_size_MHz": 0.719, "highest_NQR_line_MHz": 0.197}, "O6": {"Vzz_1e21_V_per_m2": 1.13, "asymmetry": 0.86, "Vzz_axis": "at 63° to its shortest bond (to Hf)", "isotope": "17O", "quadrupole_coupling_size_MHz": 0.699, "highest_NQR_line_MHz": 0.189}, "O7": {"Vzz_1e21_V_per_m2": 1.24, "asymmetry": 0.68, "Vzz_axis": "towards a neighbouring Hf", "isotope": "17O", "quadrupole_coupling_size_MHz": 0.767, "highest_NQR_line_MHz": 0.214}, "O8": {"Vzz_1e21_V_per_m2": 1.22, "asymmetry": 0.9, "Vzz_axis": "towards a neighbouring Hf", "isotope": "17O", "quadrupole_coupling_size_MHz": 0.752, "highest_NQR_line_MHz": 0.202}, "O9": {"Vzz_1e21_V_per_m2": 1.22, "asymmetry": 0.84, "Vzz_axis": "towards a neighbouring Hf", "isotope": "17O", "quadrupole_coupling_size_MHz": 0.755, "highest_NQR_line_MHz": 0.205}, "O10": {"Vzz_1e21_V_per_m2": 1.21, "asymmetry": 0.96, "Vzz_axis": "towards a neighbouring Hf", "isotope": "17O", "quadrupole_coupling_size_MHz": 0.746, "highest_NQR_line_MHz": 0.199}, "O11": {"Vzz_1e21_V_per_m2": 1.17, "asymmetry": 0.93, "Vzz_axis": "at 63° to its shortest bond (to Hf)", "isotope": "17O", "quadrupole_coupling_size_MHz": 0.722, "highest_NQR_line_MHz": 0.193}, "O12": {"Vzz_1e21_V_per_m2": 1.19, "asymmetry": 0.57, "Vzz_axis": "at 65° to its shortest bond (to Zr)", "isotope": "17O", "quadrupole_coupling_size_MHz": 0.738, "highest_NQR_line_MHz": 0.209}, "O13": {"Vzz_1e21_V_per_m2": 1.12, "asymmetry": 0.87, "Vzz_axis": "at 62° to its shortest bond (to Hf)", "isotope": "17O", "quadrupole_coupling_size_MHz": 0.691, "highest_NQR_line_MHz": 0.187}, "O14": {"Vzz_1e21_V_per_m2": 1.13, "asymmetry": 0.91, "Vzz_axis": "at 63° to its shortest bond (to Hf)", "isotope": "17O", "quadrupole_coupling_size_MHz": 0.699, "highest_NQR_line_MHz": 0.188}, "O15": {"Vzz_1e21_V_per_m2": 0.99, "asymmetry": 0.99, "isotope": "17O", "quadrupole_coupling_size_MHz": 0.613, "highest_NQR_line_MHz": 0.163}, "O16": {"Vzz_1e21_V_per_m2": 1.25, "asymmetry": 0.91, "Vzz_axis": "towards a neighbouring Hf", "isotope": "17O", "quadrupole_coupling_size_MHz": 0.773, "highest_NQR_line_MHz": 0.207}}}, "ground_state": {"method": "r²SCAN", "program": "dft", "energy_above_hull_meV_per_atom": 0, "magnetic_order": "none"}, "notes_on_the_results": {"notes": ["By Löwdin's projections, O1's p orbital along the axis of Vzz holds 1.63 electrons, and the two across it 1.68 each on average; O16's p orbital along the axis of Vzz holds 1.63 electrons, and the two across it 1.68 each on average; O7's p orbital along the axis of Vzz holds 1.63 electrons, and the two across it 1.68 each on average. These counts move charge from anions to cations, so they compare only between sites with like neighbours, and to about 0.03 electron. In our tests an imbalance of under 0.2 electron followed the gradient poorly.", "Where the asymmetry is near 1, Vzz's sign and axis say little."]}, "run_times": {"this_property": ["r²SCAN single point with electric field gradients (48 atoms, 80 k-points): 44 s on 16 vCPUs (AMD EPYC).", "r²SCAN single point (48 atoms, 80 k-points): 72 s on 16 vCPUs (AMD EPYC).", "Together these used 31 vCPU-minutes."]}}